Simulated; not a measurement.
{"formula": "C18H14ClNO4", "space_group": "P-1", "property": "band gap", "method": {"name": "HSE06, without phonons or spin–orbit coupling, but for the values that name the coupling", "program": "dft", "known_error": "In our tests on crystals of molecules or rare-gas atoms, HSE06's gap was 2 to 4.6 eV narrower than our G₀W₀'s and 3.8 narrower than one measured band gap, though 0.3 above one edge of absorption."}, "notes": ["Coordinates of k are in the reciprocal axes of the conventional cell."], "structure": {"cell": {"a": 7.749, "b": 8.865, "c": 12.137, "alpha": 110.44, "beta": 96.5, "gamma": 104.45}, "sites": [["C", "2i", 0.0037, 0.1257, 0.2281], ["C", "2i", 0.025, 0.8587, 0.2049], ["C", "2i", 0.073, 0.7122, 0.1663], ["C", "2i", 0.0779, 0.9867, 0.1631], ["C", "2i", 0.1322, 0.9654, 0.7161], ["C", "2i", 0.1488, 0.2866, 0.325], ["C", "2i", 0.1783, 0.6955, 0.0794], ["C", "2i", 0.1825, 0.9686, 0.0769], ["C", "2i", 0.2314, 0.8206, 0.0347], ["C", "2i", 0.263, 0.2014, 0.4978], ["C", "2i", 0.2683, 0.3664, 0.254], ["C", "2i", 0.2862, 0.2581, 0.4061], ["C", "2i", 0.389, 0.7054, 0.5532], ["C", "2i", 0.4049, 0.5761, 0.7605], ["C", "2i", 0.4143, 0.188, 0.563], ["C", "2i", 0.4147, 0.7657, 0.4626], ["C", "2i", 0.4393, 0.5074, 0.8543], ["C", "2i", 0.4586, 0.3045, 0.3814], ["H", "2i", 0.0325, 0.5914, 0.6609], ["H", "2i", 0.0298, 0.6138, 0.1999], ["H", "2i", 0.0652, 0.8295, 0.8319], ["H", "2i", 0.1474, 0.8896, 0.6278], ["H", "2i", 0.1306, 0.1703, 0.5201], ["H", "2i", 0.2165, 0.5811, 0.0464], ["H", "2i", 0.2234, 0.0653, 0.0413], ["H", "2i", 0.2545, 0.6629, 0.5681], ["H", "2i", 0.3109, 0.8034, 0.9659], ["H", "2i", 0.2976, 0.7743, 0.4098], ["H", "2i", 0.3088, 0.4617, 0.8755], ["H", "2i", 0.4003, 0.1435, 0.635], ["H", "2i", 0.4636, 0.3941, 0.065], ["H", "2i", 0.499, 0.4052, 0.8227], ["O", "2i", 0.0622, 0.3969, 0.3926], ["O", "2i", 0.0805, 0.104, 0.711], ["O", "2i", 0.2114, 0.4141, 0.1798], ["O", "2i", 0.2553, 0.5864, 0.7275], ["N", "2i", 0.4487, 0.3679, 0.2882], ["Cl", "2i", 0.3614, 0.0437, 0.814]], "relaxed_in": "r²SCAN+rVV10", "starting_structure": "a measured one from the Crystallography Open Database"}, "values": {"band_gap_eV": 4.21, "gap_type": "direct", "valence_top_at": "zone-boundary point k = (0, 0, 0.5)", "conduction_bottom_at": "zone-boundary point k = (0, 0, 0.5)", "least_direct_gap_eV": 4.21, "band_gap_with_spin_orbit_eV": 4.21}, "ground_state": {"method": "r²SCAN+rVV10", "program": "dft", "energy_above_hull_meV_per_atom": 253, "band_gap_eV": 3.29, "magnetic_order": "none"}, "notes_on_the_results": {"notes": ["The valence bands are as high at the zone-boundary point k = (0, 0.5, 0), to within 0.01 eV.", "Spin–orbit coupling doesn't change the gap in r²SCAN on this structure, and so is taken not to change HSE06's.", "The remaining notes are on the crystal's structure and ground state.", "Its volume ends 6% smaller than in the measured structure from which it began. The calculation leaves out thermal and zero-point expansion."]}, "run_times": {"this_property": ["HSE06 single point with band energies (76 atoms, 12 k-points, bands at 8 k-points): 61 s on 32 vCPUs (Intel Xeon).", "r²SCAN single point, 2 runs (76 atoms): 8 s (18 k-points) and 20 s (60 k-points) on 16 vCPUs (AMD EPYC).", "r²SCAN single point with band energies, 2 runs (76 atoms, 18 k-points): 18 s (bands at 47 k-points) and 29 s (bands at 67 k-points) on 16 vCPUs (AMD EPYC).", "r²SCAN+SOC single point with band energies (76 atoms, 18 k-points, with a search for the band edges over many further k-points): 39 s on 16 vCPUs (AMD EPYC).", "Together these used 63 vCPU-minutes.", "Of these, the runs added for a study of the band edges with spin–orbit coupling (methods run: r²SCAN, r²SCAN+SOC) used 30 vCPU-minutes.", "A calculation may also rest on runs that weren't added for it."]}}